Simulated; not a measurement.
{"film": "amorphous HfSiO₄", "guest": "Pt", "method": "Plane-wave PAW DFT in our DFT code, at Γ, in fixed periodic cells with one added atom of the guest. Many starts were proposed by a learned potential, and r²SCAN found every structure here, with a cutoff of 330 eV, coarse grids and a held total spin. Energies are single points at those structures, with a free spin and the program's search for lower electronic states, in r²SCAN, r²SCAN+rVV10 and PBEsol at 570 eV, and in HSE06 and DD-PBE0 at 510 eV. (The cutoffs are smooth, and the program's warnings quote their upper ends, 10% higher.) Another method may prefer another site, spin or path than r²SCAN's. DD-PBE0 is PBE0 with 1/ε∞ of exact exchange, here 0.33. A full shell with a wide gap was tested for a magnetic state only in r²SCAN. There is no spin–orbit coupling, and no thermal or zero-point term. A cell's highest filled and lowest empty Kohn–Sham levels are given where they lie at the guest, shifted for its images, which can put them outside the gap.", "cells": "The film is modelled by 6 periodic cells, with no surface, which were chosen from 8 for a low energy, a wide gap and few dangling bonds. First the learned potential PET-MAD-S 1.6 quenched them from the melt at a median rate of about 70 K/ps, with springs to keep hot anions from pairing. r²SCAN, in an earlier build of our DFT code, then aged each by keeping whichever of over 100 local disturbances lowered it, and r²SCAN+rVV10 relaxed it to zero stress. This record uses 3 of them.", "check_against_measurements": "We found no measured energy of solution or charge level to check these against. Ten ions' bonds in silica, two silicate glasses and As₂Se₃ were a mean of 3.7% from those in X-ray absorption, and mostly too long, which missed our mark of 3%. The measured ions have compensating charges nearby, which these lack, and six are in a glass of another composition.", "known_errors": "Cells scatter by a median 0.14 eV, and in 10 trials another seed's first search moved the stablest energy by a mean of 0.15 eV (each about 6% of a typical one), and at worst by 0.65 eV. In cells four times as large, 9 energies at charge +1 moved by a mean of 0.02 eV (about 1%), 16 at +2 by 0.10 eV (2%), and 10 at higher charges by 0.25 eV (5%), and at worst by 0.53 eV. About a tenth of charged sites have a potential that is centred away from the guest, and can be further off. VASP's r²SCAN, at the same structures, differed from 21 energies of solution by a mean of 0.04 eV (1.5%). A search twice as hard found a site over 0.1 eV lower for 16 of 81 charges, and ended that much higher for 3. Real films have rarer and deeper sites, and other defects, than a few small cells do, and their density may differ.", "film_alone": {"atoms_in_a_cell": {"Hf": 18, "O": 72, "Si": 18}, "density_g_per_cm3": 5.52, "r²SCAN_permittivity_at_Γ_as_a_median_of_three_cells": {"static": 8.7, "optical": 3.03}, "gap_at_Γ_eV": {"r²SCAN": 4.81, "r²SCAN+rVV10": 4.77, "PBEsol": 4.25, "HSE06": 5.96, "DD-PBE0": 7.52}}, "definitions": "An energy of solution is that of moving one atom from its own crystal (fcc Pt, relaxed in each semilocal method on a dense mesh), or from the vacuum, to the lowest site found in a cell. Any electrons go to or from the middle of that method's gap. A real contact sets another Fermi level, and each eV higher adds the charge × 1 eV, so a negative energy needn't mean that the metal dissolves. A charge is the whole cell's, and needn't be the guest's oxidation state. Its images are corrected by Kumagai and Oba's scheme. Charges from −1 to +4 were tried. A learned potential relaxed over 100 starts in a cell, in its voids and its bonds, and at each charge r²SCAN relaxed the lowest few and some others. In cell 1 r²SCAN also started from low sites found there for Hf, Mg and Rh. In cell 2 r²SCAN also started from low sites found there for Nb, Ge and Sc. In cell 3 r²SCAN also started from low sites found there for Ni, Ta and W. The guest replaces no atom, so a slow reaction with the film could end lower. A charge has values only if r²SCAN leaves no loose electron, hole or spin in the film in at least half of the cells, though the film's own bonds may take up or give a pair of electrons. A level under 0 or over the gap lies in a band. Two of the film's atoms count as bonded up to 0.33 Å over their covalent radii's sum, unless both are Si, Ge, B or P and they share two or more N, O or C neighbours. A bond is listed as broken or made only if their distance also changes by over 0.5 Å, and a metal's contacts with metals, Si or Ge aren't listed.", "stablest_charge_at_mid-gap": {"r²SCAN": "0", "r²SCAN+rVV10": "0", "PBEsol": "0", "HSE06": "0", "DD-PBE0": "0"}, "its_mean_energy_of_solution_eV": {"from_its_crystal": {"r²SCAN": 2.04, "r²SCAN+rVV10": 1.98, "PBEsol": 2.21}, "from_the_free_atom": {"r²SCAN": -3.63, "r²SCAN+rVV10": -4.13, "PBEsol": -4.21, "HSE06": -2.82, "DD-PBE0": -2.7}}, "references'_moments_μB": {"the_free_atom": 2.0}, "mean_charge_levels_over_the_valence_edge_eV": {"r²SCAN": {"+4/+3": -0.42, "+3/+2": 0.59, "+2/0": 1.7, "0/−1": 3.68}, "r²SCAN+rVV10": {"+4/+3": -0.41, "+3/+2": 0.63, "+2/0": 1.67, "0/−1": 3.66}, "PBEsol": {"+4/+3": -0.39, "+3/+2": 0.44, "+2/0": 1.41, "0/−1": 3.58}, "HSE06": {"+4/+3": 0.24, "+3/+2": 1.2, "+2/0": 2.6, "0/−1": 4.69}, "DD-PBE0": {"+4/+3": 0.98, "+3/+2": 2.04, "+2/0": 3.52, "0/−1": 5.63}}, "methods_agree_on": {"the_stablest_charge": true, "the_sign_from_its_crystal": true, "the_sign_from_the_free_atom": true}, "by_charge": {"−1": {"mean_from_its_crystal_eV": {"r²SCAN": 3.32, "r²SCAN+rVV10": 3.26, "PBEsol": 3.66}, "mean_from_the_free_atom_eV": {"r²SCAN": -2.35, "r²SCAN+rVV10": -2.85, "PBEsol": -2.75, "HSE06": -1.11, "DD-PBE0": -0.83}, "r²SCAN_lowest_sites": {"cell 1": {"charge_correction_in_that_eV": 0.12, "film's_bonds_changed": {"broken": {"Hf–O": 1, "Si–O": 1}, "made": {"Hf–O": 4}}, "neighbours_Å": "O 2.27, Hf 2.60, Hf 2.74, Hf 2.85", "guest's_Bader_charge_e": -0.49, "cell's_moment_μB": 1.0, "guest's_Hirshfeld_moment_μB": 0.63, "highest_filled_level": {"over_the_film's_valence_edge_eV": 2.24, "share_on_the_guest": 0.47}, "lowest_empty_level": {"over_the_film's_valence_edge_eV": 3.7, "share_on_the_guest": 0.59}, "atoms_within_3.6_Å_of_the_guest_xyz": "O 0.91 -1.91 0.80; Hf 0.20 -0.49 -2.55; O -0.03 1.62 2.18; O 2.73 0.12 0.06; Hf -2.52 -0.99 0.44; O -1.70 -0.50 2.19; Hf 1.84 1.64 1.43; O -1.98 -0.70 -2.04; O 1.26 1.51 -2.32; O -1.49 -2.70 -0.07; Si -0.11 -3.20 0.69; O -1.33 1.94 -2.34; Si -1.24 0.86 2.96; O 0.14 -2.49 -2.39; O 2.23 -0.06 2.64; O 1.72 3.07 0.06; Hf 2.85 -1.65 1.32"}, "cell 2": {"from_its_crystal_eV": 3.48, "charge_correction_in_that_eV": 0.17, "film's_bonds_changed": "none", "neighbours_Å": "O 2.17, Hf 2.82, Hf 2.86, Hf 3.00", "guest's_Bader_charge_e": -0.51, "cell's_moment_μB": 1.0, "guest's_Hirshfeld_moment_μB": 0.52, "highest_filled_level": {"over_the_film's_valence_edge_eV": 2.86, "share_on_the_guest": 0.42}, "lowest_empty_level": {"over_the_film's_valence_edge_eV": 4.11, "share_on_the_guest": 0.48}, "atoms_within_3.6_Å_of_the_guest_xyz": "O 1.64 1.40 0.23; O -1.07 -2.28 -0.75; O -2.10 -0.32 1.66; Hf -1.85 -0.79 -1.97; Hf 2.70 -0.07 -0.93; Hf 0.93 -2.70 0.04; Hf -0.64 -1.02 2.74; O 2.61 -1.35 0.62; O -1.56 1.10 -2.47; O 0.80 -2.28 2.13; O 1.71 0.28 -2.76; O 1.87 -2.05 -1.75; O -2.14 2.59 -0.39; O 1.17 0.04 3.21; O 0.21 2.93 -1.75; Si -1.36 2.55 -1.86; O -3.41 -0.13 -0.64; Si 1.88 2.83 0.98"}, "cell 3": {"from_its_crystal_eV": 3.22, "charge_correction_in_that_eV": 0.17, "film's_bonds_changed": {"broken": {"Hf–O": 2}}, "neighbours_Å": "O 2.22, Hf 2.72, Hf 2.79", "guest's_Bader_charge_e": -0.53, "cell's_moment_μB": 1.0, "guest's_Hirshfeld_moment_μB": 0.62, "highest_filled_level": {"over_the_film's_valence_edge_eV": 2.3, "share_on_the_guest": 0.5}, "lowest_empty_level": {"over_the_film's_valence_edge_eV": 3.76, "share_on_the_guest": 0.57}, "atoms_within_3.6_Å_of_the_guest_xyz": "O -1.34 -1.42 -1.07; O 2.40 0.64 -1.08; Hf -2.52 -0.83 0.62; Hf 1.10 2.20 -1.32; Hf -1.87 0.46 -2.12; O 0.79 -1.31 2.71; O -3.16 0.48 -0.63; O -0.56 2.10 -2.48; O -0.26 -0.40 -3.33; Si 3.36 -0.46 -0.36; O -1.09 -2.79 1.65; O -1.84 -0.69 2.82; O 2.84 -1.96 -0.33; O 0.28 -3.38 -0.80; Si -0.70 -1.86 2.90"}}}, "0": {"mean_from_its_crystal_eV": {"r²SCAN": 2.04, "r²SCAN+rVV10": 1.98, "PBEsol": 2.21}, "mean_from_the_free_atom_eV": {"r²SCAN": -3.63, "r²SCAN+rVV10": -4.13, "PBEsol": -4.21, "HSE06": -2.82, "DD-PBE0": -2.7}, "r²SCAN_lowest_sites": {"cell 1": {"film's_bonds_changed": {"broken": {"Hf–O": 2, "Si–O": 1}, "made": {"Hf–O": 3}}, "neighbours_Å": "O 2.07, O 2.08, Hf 2.65, Hf 2.80", "guest's_Bader_charge_e": -0.03, "cell's_moment_μB": 0, "highest_filled_level": {"over_the_film's_valence_edge_eV": 0.82, "share_on_the_guest": 0.53}, "lowest_empty_level": {"over_the_film's_valence_edge_eV": 4.44, "share_on_the_guest": 0.28}}, "cell 2": {"from_its_crystal_eV": 1.88, "film's_bonds_changed": "none", "neighbours_Å": "O 1.97, O 2.04, Hf 3.09", "guest's_Bader_charge_e": 0.03, "cell's_moment_μB": 0, "highest_filled_level": {"over_the_film's_valence_edge_eV": 1.21, "share_on_the_guest": 0.68}, "atoms_within_3.6_Å_of_the_guest_xyz": "O 0.48 0.63 -1.80; O -0.99 -0.45 1.73; Hf -1.37 1.74 -1.50; Hf -2.41 -1.12 0.35; O 2.03 1.98 0.60; O -2.85 0.58 -0.62; O -1.77 2.48 0.50; Hf 0.28 2.91 0.98; Si -0.80 0.60 2.97; O -1.58 -2.84 -0.08; O 3.13 -0.96 -0.26; O 0.00 1.94 2.69; O 0.84 -3.20 -0.92; O -0.01 3.30 -0.97"}, "cell 3": {"from_its_crystal_eV": 1.95, "film's_bonds_changed": "none", "neighbours_Å": "O 2.01, O 2.04", "guest's_Bader_charge_e": -0.07, "cell's_moment_μB": 0, "highest_filled_level": {"over_the_film's_valence_edge_eV": 1.18, "share_on_the_guest": 0.7}, "atoms_within_3.6_Å_of_the_guest_xyz": "O -1.67 -1.07 -0.33; O 1.80 0.94 -0.19; Hf 0.71 2.54 -1.08; Hf -2.39 0.67 -1.49; O -0.81 -0.22 -2.78; O 2.45 -1.65 0.35; Si 2.95 -0.15 0.39; Hf -0.80 -2.18 -1.90; O -0.10 -3.15 -0.05; Hf -2.77 -0.61 1.39; O 1.22 -2.08 -2.10; O -1.20 2.30 -1.89; O -3.31 0.84 0.24"}}}, "+1": {"mean_from_its_crystal_eV": {"r²SCAN": 2.88, "r²SCAN+rVV10": 2.84, "PBEsol": 3.26}, "mean_from_the_free_atom_eV": {"r²SCAN": -2.78, "r²SCAN+rVV10": -3.26, "PBEsol": -3.15, "HSE06": -2.32, "DD-PBE0": -2.39}, "r²SCAN_lowest_sites": {"cell 1": {"charge_correction_in_that_eV": 0.14, "film's_bonds_changed": "none", "neighbours_Å": "O 2.04, O 2.13, O 2.23", "guest's_Bader_charge_e": 0.41, "cell's_moment_μB": 1.0, "guest's_Hirshfeld_moment_μB": 0.69, "highest_filled_level": {"over_the_film's_valence_edge_eV": 0.87, "share_on_the_guest": 0.56}, "lowest_empty_level": {"over_the_film's_valence_edge_eV": 2.45, "share_on_the_guest": 0.64}}, "cell 2": {"from_its_crystal_eV": 3.0, "charge_correction_in_that_eV": 0.17, "film's_bonds_changed": {"broken": {"Hf–O": 1}}, "neighbours_Å": "O 2.11, O 2.20, O 2.34, O 2.56", "guest's_Bader_charge_e": 0.49, "cell's_moment_μB": 1.0, "guest's_Hirshfeld_moment_μB": 0.75, "highest_filled_level": {"over_the_film's_valence_edge_eV": 1.45, "share_on_the_guest": 0.61}, "lowest_empty_level": {"over_the_film's_valence_edge_eV": 3.28, "share_on_the_guest": 0.68}, "atoms_within_3.6_Å_of_the_guest_xyz": "O -1.74 -0.82 0.87; O 1.72 0.86 -1.06; O -1.26 1.80 -0.80; O 1.68 -1.41 1.32; O -0.11 0.49 -2.91; Hf -2.85 0.80 0.06; Si -1.38 1.38 -2.35; O -1.31 -2.66 -1.40; Si 2.88 1.59 -0.15; Hf -0.91 -1.48 -2.93; O -2.49 0.17 -2.33; O 3.24 0.68 1.15; Si 1.08 -2.84 1.79"}, "cell 3": {"from_its_crystal_eV": 2.76, "charge_correction_in_that_eV": 0.17, "film's_bonds_changed": "none", "neighbours_Å": "O 2.02, O 2.03, O 2.51", "guest's_Bader_charge_e": 0.53, "cell's_moment_μB": 1.0, "guest's_Hirshfeld_moment_μB": 0.81, "highest_filled_level": {"over_the_film's_valence_edge_eV": 0.75, "share_on_the_guest": 0.77}, "lowest_empty_level": {"over_the_film's_valence_edge_eV": 2.32, "share_on_the_guest": 0.76}, "atoms_within_3.6_Å_of_the_guest_xyz": "O 1.08 0.46 -1.65; O -1.08 -1.03 1.37; O 0.40 1.54 1.94; Si 2.69 0.21 -1.34; O 3.13 1.17 -0.13; Hf -0.06 1.47 -3.03; Hf -0.86 -3.08 1.13; Si -2.36 -0.76 2.33; O 2.97 -1.34 -1.00; O -3.11 -0.83 -1.45"}}}, "+2": {"mean_from_its_crystal_eV": {"r²SCAN": 3.45, "r²SCAN+rVV10": 3.41, "PBEsol": 3.63}, "mean_from_the_free_atom_eV": {"r²SCAN": -2.21, "r²SCAN+rVV10": -2.7, "PBEsol": -2.79, "HSE06": -2.06, "DD-PBE0": -2.21}, "r²SCAN_lowest_sites": {"cell 2": {"from_its_crystal_eV": 3.26, "charge_correction_in_that_eV": 0.69, "film's_bonds_changed": {"broken": {"Hf–O": 1}}, "neighbours_Å": "O 2.02, O 2.08, O 2.11, O 2.19", "guest's_Bader_charge_e": 0.94, "cell's_moment_μB": 0, "highest_filled_level": {"over_the_film's_valence_edge_eV": 0.03, "share_on_the_guest": 0.61}, "lowest_empty_level": {"over_the_film's_valence_edge_eV": 2.6, "share_on_the_guest": 0.57}, "atoms_within_3.6_Å_of_the_guest_xyz": "O -1.22 1.38 -0.84; O -1.79 -0.75 0.75; O 1.58 0.82 -1.13; O 1.37 -1.31 1.09; O -0.18 0.24 -3.03; Si -1.42 1.15 -2.46; Si 2.75 1.61 -0.27; Hf -3.11 0.73 -0.12; O 3.07 0.71 1.05; Si 0.85 -2.83 1.57; Si 3.00 -0.85 1.37; O -1.52 -2.65 -1.55"}, "cell 3": {"from_its_crystal_eV": 3.5, "charge_correction_in_that_eV": 0.67, "film's_bonds_changed": {"broken": {"Hf–O": 1}, "made": {"Hf–O": 1}}, "neighbours_Å": "O 2.00, O 2.09, O 2.10, O 2.18", "guest's_Bader_charge_e": 0.94, "cell's_moment_μB": 0, "highest_filled_level": {"over_the_film's_valence_edge_eV": -0.01, "share_on_the_guest": 0.63}, "lowest_empty_level": {"over_the_film's_valence_edge_eV": 2.38, "share_on_the_guest": 0.57}, "atoms_within_3.6_Å_of_the_guest_xyz": "O -0.21 0.97 1.74; O 0.31 -0.49 -2.00; O -1.61 -1.26 0.51; O 2.04 0.60 -0.50; Si 1.95 -0.52 -1.74; Si 0.74 0.65 3.04; O 2.43 -1.98 -1.31; Si -2.98 -1.09 1.42; Hf -0.59 0.86 -3.37"}}}, "+3": {"mean_from_its_crystal_eV": {"r²SCAN": 5.27, "r²SCAN+rVV10": 5.17, "PBEsol": 5.31}, "mean_from_the_free_atom_eV": {"r²SCAN": -0.4, "r²SCAN+rVV10": -0.94, "PBEsol": -1.1, "HSE06": -0.28, "DD-PBE0": -0.49}, "r²SCAN_lowest_sites": {"cell 1": {"charge_correction_in_that_eV": 1.13, "film's_bonds_changed": {"broken": {"Hf–O": 4}, "made": {"Hf–O": 5}}, "neighbours_Å": "O 1.95, O 2.04, O 2.07, O 2.10, O 2.19", "guest's_Bader_charge_e": 1.26, "cell's_moment_μB": 1.0, "guest's_Hirshfeld_moment_μB": 0.65, "highest_filled_level": {"over_the_film's_valence_edge_eV": -0.51, "share_on_the_guest": 0.45}, "lowest_empty_level": {"over_the_film's_valence_edge_eV": 1.14, "share_on_the_guest": 0.61}, "atoms_within_3.6_Å_of_the_guest_xyz": "O 1.04 1.50 -0.67; O -1.13 -1.33 1.06; O 0.58 0.72 1.85; O -0.08 -0.51 -2.04; O 1.83 -1.13 0.40; Si -1.08 -2.79 0.31; Hf -1.08 -0.13 2.90; Hf 1.53 0.84 -2.57; Hf 1.57 2.42 1.17; O -1.62 -2.55 -1.18; Si -1.09 -1.81 -2.50; Si 1.89 -2.74 -0.01; O 0.43 -3.36 0.29; Hf 2.47 -0.66 2.35"}, "cell 2": {"from_its_crystal_eV": 5.41, "charge_correction_in_that_eV": 1.32, "film's_bonds_changed": {"broken": {"Hf–O": 3}, "made": {"Hf–O": 2}}, "neighbours_Å": "O 1.92, O 2.01, O 2.04, O 2.19", "guest's_Bader_charge_e": 1.28, "cell's_moment_μB": 1.0, "guest's_Hirshfeld_moment_μB": 0.51, "lowest_empty_level": {"over_the_film's_valence_edge_eV": -0.05, "share_on_the_guest": 0.48}, "atoms_within_3.6_Å_of_the_guest_xyz": "O -1.61 -0.71 0.77; O -1.23 1.27 -0.95; O 1.51 0.84 -1.09; O 1.34 -1.27 1.17; O -0.29 -0.04 -3.02; Si -1.51 0.98 -2.58; Si 2.71 1.65 -0.25; O 3.00 0.76 1.08; Hf -3.17 0.89 -0.13; O -1.49 -2.46 -1.69; Si 0.86 -2.81 1.68; Si 2.96 -0.79 1.43"}, "cell 3": {"from_its_crystal_eV": 5.47, "charge_correction_in_that_eV": 1.63, "film's_bonds_changed": {"made": {"Hf–O": 1}}, "neighbours_Å": "O 2.01, O 2.04, O 2.07, O 2.17, O 2.24", "guest's_Bader_charge_e": 1.33, "cell's_moment_μB": 1.0, "guest's_Hirshfeld_moment_μB": 0.64, "highest_filled_level": {"over_the_film's_valence_edge_eV": -0.8, "share_on_the_guest": 0.45}, "lowest_empty_level": {"over_the_film's_valence_edge_eV": 0.77, "share_on_the_guest": 0.6}, "atoms_within_3.6_Å_of_the_guest_xyz": "O -0.36 1.21 -1.56; O -1.57 -1.21 -0.47; O 1.12 1.66 0.53; O 0.41 -1.53 1.48; O 0.80 -1.38 -1.57; O -2.87 0.79 0.76; Si -3.06 -0.59 -0.05; Hf 0.11 3.14 -0.68; Hf -0.82 -2.58 -1.94; Si 2.75 1.66 0.92; Hf 0.25 0.29 -3.32; O 3.13 0.14 1.33; O 2.18 0.61 -2.59; Si 1.53 -2.76 1.56"}}}, "+4": {"mean_from_its_crystal_eV": {"r²SCAN": 8.09, "r²SCAN+rVV10": 7.97, "PBEsol": 7.83}, "mean_from_the_free_atom_eV": {"r²SCAN": 2.42, "r²SCAN+rVV10": 1.86, "PBEsol": 1.41, "HSE06": 2.46, "DD-PBE0": 2.29}, "r²SCAN_lowest_sites": {"cell 1": {"charge_correction_in_that_eV": 2.51, "film's_bonds_changed": {"broken": {"Hf–O": 3}, "made": {"Hf–O": 3}}, "neighbours_Å": "O 1.95, O 2.02, O 2.02, O 2.02, O 2.14, O 2.17", "guest's_Bader_charge_e": 1.59, "cell's_moment_μB": 0, "lowest_empty_level": {"over_the_film's_valence_edge_eV": 0.72, "share_on_the_guest": 0.47}, "atoms_within_3.6_Å_of_the_guest_xyz": "O 1.37 -1.19 -0.72; O -0.86 0.51 -1.75; O 1.51 1.21 -0.57; O 0.55 -0.34 1.92; O -1.75 1.12 0.50; O -1.47 -1.27 0.96; Si -1.61 1.81 -1.05; Si -0.26 -1.81 2.06; Si -2.62 -0.05 1.38; O -0.60 3.03 -0.92; Hf 3.15 -0.13 -0.83; Si 1.18 -2.23 -2.20; O 0.79 -2.91 1.55; O 0.12 -3.13 -1.35; O 1.70 2.53 1.63; O 0.77 -1.03 -3.27; O 3.22 -0.87 1.18; Hf 1.29 3.33 -0.38; Hf 2.25 0.57 2.74"}, "cell 2": {"from_its_crystal_eV": 8.52, "charge_correction_in_that_eV": 2.33, "film's_bonds_changed": {"broken": {"Hf–O": 7}, "made": {"Hf–O": 3}}, "neighbours_Å": "O 1.94, O 2.00, O 2.04, O 2.18, O 2.21, O 2.58", "guest's_Bader_charge_e": 1.61, "cell's_moment_μB": 0, "lowest_empty_level": {"over_the_film's_valence_edge_eV": 0.06, "share_on_the_guest": 0.51}, "atoms_within_3.6_Å_of_the_guest_xyz": "O -1.45 -1.16 -0.54; O 0.34 -1.58 1.17; O 1.11 -1.29 -1.14; O -1.17 1.29 -1.31; O -1.11 1.21 1.48; O 2.20 1.28 0.47; Hf -0.20 -3.00 -0.28; Hf -2.78 -0.12 -1.79; O 1.43 2.63 -1.50; Si 2.36 1.29 2.12; O 2.20 -0.16 2.65; Si -2.76 0.93 1.88; O -3.43 0.52 0.45; Si -0.45 2.52 2.40; Si 1.22 -2.01 -2.63"}, "cell 3": {"from_its_crystal_eV": 8.3, "charge_correction_in_that_eV": 2.88, "film's_bonds_changed": {"made": {"Hf–O": 2}}, "neighbours_Å": "O 1.95, O 2.00, O 2.00, O 2.06, O 2.15", "guest's_Bader_charge_e": 1.61, "cell's_moment_μB": 0, "lowest_empty_level": {"over_the_film's_valence_edge_eV": -0.06, "share_on_the_guest": 0.49}, "atoms_within_3.6_Å_of_the_guest_xyz": "O 0.83 -1.17 -1.32; O -0.31 1.22 -1.55; O -1.50 -1.22 -0.50; O 1.14 1.63 0.55; O 0.44 -1.49 1.49; O -2.53 0.80 0.76; Si -2.96 -0.56 0.00; Hf 0.21 3.20 -0.67; Hf -0.67 -2.51 -2.06; Hf 0.32 0.35 -3.31; Si 2.79 1.66 0.93; O 3.20 0.16 1.37; O 2.26 0.59 -2.63; Si 1.57 -2.73 1.57"}}}}, "doubts": ["Some of these results are doubtful; see the notes after them."], "notes_on_the_results": {"doubts": ["At charge +4 in cell 2, the charge may only just stay at the guest, as it didn't in the search's first look, which can have been at another site."]}, "run_times": ["the guest's starting places, by geometry alone, 3 runs: 5 to 6 s each on 4 vCPUs (AMD EPYC 9755).", "relaxations with a learned potential, and not DFT, 36 runs (109 atoms): 6 to 25 s each on one shared H100.", "relaxations at each charge, in r²SCAN at the searches' cutoff, in our DFT code, 3 runs (109 atoms): 243 to 288 s each on one H100.", "relaxations at each charge, in r²SCAN at the searches' cutoff, in our DFT code, 19 runs (109 atoms): 379 to 3,054 s each on 4 vCPUs (AMD EPYC 9755).", "single points in r²SCAN, then r²SCAN+rVV10, then PBEsol, with the search for lower states, in our DFT code, 21 runs (108 to 109 atoms): 161 to 538 s each on 8 vCPUs (AMD EPYC, AMD EPYC 9755).", "single points in HSE06, then DD-PBE0, with the search for lower states, in our DFT code, 3 runs (108 atoms): 18 to 23 s each on one H200.", "relaxations of the film with the guest taken out, in r²SCAN at the searches' cutoff, in our DFT code, 4 runs (108 atoms): 384 to 740 s each on 4 vCPUs (AMD EPYC 9755).", "single points in r²SCAN, with the search for lower states, in our DFT code, 2 runs (108 atoms): 88 to 179 s each on 8 vCPUs (AMD EPYC 9755).", "single points in HSE06, then DD-PBE0, with the search for lower states, in our DFT code, 18 runs (109 atoms): 30 to 58 s each on one H100.", "the free atom in r²SCAN, in our DFT code (1 atoms): 597 s on 8 vCPUs (Intel Xeon).", "the free atom in r²SCAN+rVV10, in our DFT code (1 atoms): 1,055 s on 8 vCPUs (Intel Xeon).", "the free atom in PBEsol, in our DFT code (1 atoms): 42 s on 8 vCPUs (AMD EPYC).", "the free atom in HSE06, in our DFT code (1 atoms): 280 s on 8 vCPUs (Intel Xeon).", "the free atom in DD-PBE0, in our DFT code (1 atoms): 125 s on 8 vCPUs (AMD EPYC 9755).", "the guest's own crystal, relaxed in r²SCAN, in our DFT code (1 atoms): 18 s on 8 vCPUs (Intel Xeon).", "the guest's own crystal, relaxed in r²SCAN+rVV10, in our DFT code (1 atoms): 19 s on 8 vCPUs (Intel Xeon).", "the guest's own crystal, relaxed in PBEsol, in our DFT code (1 atoms): 13 s on 8 vCPUs (Intel Xeon)."]}